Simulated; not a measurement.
{"formula": "SnO", "space_group": "P4/nmm", "property": "a dopant's or impurity's charge states, levels and formation energy", "of": {"defect": "Ag on Sn's site"}, "series": ["Guests on Sn's site in SnO (P4/nmm)", "Ag on Sn's site in different crystals"], "results": {"r²SCAN+rVV10": {"method": {"name": "r²SCAN+rVV10 supercell at one k-point, searched from several starting structures in PBEsol, corrected for its size, and set against HSE06's band edges, with the energies of the states that are stable or nearly so from a larger supercell of 100 atoms at four k-points", "program": "VASP 6.6.1 for the supercells and the alignment of the band edges, and our DFT code for the host's permittivities, gap in HSE06 and competing phases, with our own scripts for the search, the relaxations and the size correction", "known_error": "As it's run here, against 33 measured levels of 4d and 5d metals on a site (21 in Si or Ge), this method was 0.18 eV off on average, or 14% of the gap (35% at worst), and mostly too high, where guessing mid-gap is 26% off. Any that it didn't find in the gap (5) count as at its edge. That passed our mark. As it's run here, 23 levels of single acceptors were 0.20 eV from measured ones on average, or 48% of their mean depth, and mostly too deep. It gave no value for 1 more, which may be the harder ones. For impurities of all sorts it missed our pass mark in Ge, since it lacked over a fifth of the levels and it often mistook the change from one guest to another: 29 levels were 24% of the gap off on average, and mostly too high. The tests of the method as it's run here weren't blind: the calculation, and our rules for which values count, were refined after results on those cases had been seen, though nothing was fitted to them. With earlier builds and no larger supercell, a blind test missed our pass mark on 15 acceptors, whose depths were 0.20 eV from measured ones on average (75% of the mean depth), and mostly too large. Formation energies were checked only for 8 interstitial 3d metals in Si, and were 0.43 eV (16%) from measured ones on average, and mostly too low.", "formation_energies": "They are VASP's, all raised by 0.01 eV, which is our DFT code's difference from it on single points at a charge of −1, each with its own elements. That is because VASP's PAW files here are lighter."}, "values": {"host_band_gap_in_HSE06_eV": 0.27, "stable_charges": [0, -1], "transition_levels": [{"charges": "0/-1", "rests_on": "a hydrogen-like model with r²SCAN's band mass", "above_valence_band_eV": 0.11, "below_conduction_band_eV": 0.16, "kind": "shallow acceptor"}], "formation_energy_with_fermi_level_at_valence_band_top_eV": {"0": 1.58, "-1": 1.69, "-2": 2.76}, "formation_energy_with_fermi_level_in_mid_gap_eV": 1.55, "growth_for_these_energies": {"favours_the_defect": "most", "chemical_potentials_from_elements_at_0_K_eV": {"Ag": 0.0, "Sn": 0.0}, "in_equilibrium_with": ["the phases into which the crystal would decompose, in its place", "elemental Ag", "elemental Sn"]}}, "bader_charges": {"method": "Bader's partition of r²SCAN+rVV10's density in our DFT code, on VASP's structures and spins, in units of e. They are usually much smaller than formal charges.", "by_the_cell's_charge": {"−1": {"guest": 0.44, "atom_that_it_replaces": 1.33, "nearest_neighbours": [{"element": "O", "count": 4, "mean_charge": -1.31, "in_the_perfect_crystal": -1.33}]}}}, "second_code": {"method": "Our DFT code repeated the stable states in r²SCAN+rVV10 as single points on VASP's structures and spins, with its own PAW files and its own energies of the elements. It then searched each for a lower electronic state, with the spin free and the atoms held. The structures, the band edges, any change in a larger supercell and any hydrogen-like estimate are taken from the first calculation, so those aren't checked.", "formation_energy_from_the_elements_in_mid_gap": {"VASP_eV": 1.53, "dft_eV": 1.55, "difference_as_percent": 1.0}, "search_by_charge": {"−1": "It found no state more than 0.05 eV lower."}}}, "HSE06": {"method": {"name": "HSE06 supercell at one k-point, with the atoms relaxed from where r²SCAN+rVV10 left them after a search in PBEsol, and corrected for its size, with r²SCAN+rVV10's changes of energy in a larger supercell of 100 atoms at four k-points", "program": "Our DFT code, after the semilocal runs in VASP 6.6.1, with our own scripts for the search, the relaxations and the size correction", "known_error": "As it's run here, against 33 measured levels of 4d and 5d metals on a site (21 in Si or Ge), this method was 0.12 eV off on average, or 10% of the gap (32% at worst), and mostly too high, where guessing mid-gap is 26% off. Any that it didn't find in the gap (6) count as at its edge. That passed our mark. As it's run here, 22 levels of single acceptors were 0.12 eV from measured ones on average, or 29% of their mean depth. It gave no value for 2 more, which may be the harder ones. For impurities of all sorts it missed our pass mark in Ge, since it lacked over a fifth of the levels and it often mistook the change from one guest to another: 30 levels were 24% of the gap off on average, and mostly too high. The tests of the method as it's run here weren't blind: the calculation, and our rules for which values count, were refined after results on those cases had been seen, though nothing was fitted to them."}, "values": {"host_band_gap_eV": 0.33, "stable_charges": [0, -1], "transition_levels": [{"charges": "0/-1", "rests_on": "a hydrogen-like model with r²SCAN's band mass", "above_valence_band_eV": 0.11, "below_conduction_band_eV": 0.22, "kind": "shallow acceptor"}]}}, "DD-RSH-CAM": {"method": {"name": "DD-RSH-CAM supercell at one k-point, with the atoms relaxed from where r²SCAN+rVV10 left them after a search in PBEsol, and corrected for its size, with r²SCAN+rVV10's changes of energy in a larger supercell of 100 atoms at four k-points", "program": "Our DFT code, after the semilocal runs in VASP 6.6.1, with our own scripts for the search, the relaxations and the size correction", "known_error": "As it's run here, against 31 measured levels of 4d and 5d metals on a site (21 in Si or Ge), this method was 0.17 eV off on average, or 13% of the gap (32% at worst), and mostly too high, where guessing mid-gap is 25% off. Any that it didn't find in the gap (6) count as at its edge. That passed our mark. It gave no value for 2 more. As it's run here, 20 levels of single acceptors were 0.53 eV from measured ones on average, or 122% of their mean depth, and mostly too deep. We count that as a miss. It gave no value for 4 more, which may be the harder ones. For impurities of all sorts it missed our pass mark in Ge, since it lacked over a fifth of the levels and it often mistook the change from one guest to another: 30 levels were 23% of the gap off on average, and mostly too high. The tests of the method as it's run here weren't blind: the calculation, and our rules for which values count, were refined after results on those cases had been seen, though nothing was fitted to them."}, "values": {"host_band_gap_eV": 0.56, "stable_charges": [0, -1], "transition_levels": [{"charges": "0/-1", "rests_on": "a hydrogen-like model with r²SCAN's band mass", "above_valence_band_eV": 0.11, "below_conduction_band_eV": 0.45, "kind": "shallow acceptor"}]}}}, "agreement": "The functionals r²SCAN+rVV10, HSE06 and DD-RSH-CAM agree that this defect can turn negative (an acceptor level), and that it is stable at a charge of 0 and −1. A level counts here however deep it is, and needn't dope the crystal. The one level that can be compared is (0/−1): r²SCAN+rVV10, HSE06 and DD-RSH-CAM make it shallow by the same hydrogen-like model, and differ by 21% of the gap. These results aren't independent: the hybrids start from r²SCAN+rVV10's structures and spins, or from each other's, and try no other charge, and r²SCAN+rVV10 takes HSE06's band edges.", "formation_energy_from_the_elements_in_mid_gap": {"about": "The guest comes from its element at 0 K, and any atom that it replaces returns to its own, so no compound limits their chemical potentials. The Fermi level is in the middle of HSE06's gap, and each method has its own lowest charge there. The elements have r²SCAN's structures and magnetic orders in each method, but for weak moments and moves worth under 0.05 eV, and any change that r²SCAN found in a larger supercell is added in each. Unless it's noted otherwise, the r²SCAN and rev-vdW-DF2 values are VASP's, shifted by our DFT code's difference from it on single points in r²SCAN. The HSE06 value comes from the same code and supercells as its levels, with no dispersion forces. The rev-vdW-DF2 value comes from single points in VASP on r²SCAN's structures and spins, at each charge within 0.5 eV of the lowest in r²SCAN. HSE06's and rev-vdW-DF2's formation energies haven't been checked against measurements.", "r²SCAN+rVV10": {"program": "VASP, shifted towards our DFT code", "charge": -1, "energy_eV": 1.55}, "HSE06": {"program": "our DFT code", "charge": -1, "energy_eV": 1.29, "by_charge_with_fermi_level_at_valence_band_top_eV": {"−1": 1.45}}, "rev-vdW-DF2": {"program": "VASP, shifted towards our DFT code", "charge": -1, "energy_eV": 1.7}, "agreement": {"on_the_sign": "they agree", "spread_eV": 0.41, "spread_as_percent_of_the_mean_size": 27}}, "explaining_quantities": {"about": "These are for the first supercell, and the charges that came out stable, except those whose energy is only an estimate. Each functional relaxes from the last one's structure, and stops once it's predicted to gain under 8 meV more (16 in r²SCAN, after its first step), so distances may be a few hundredths of an Å off its own minimum, or still the last one's. One k-point can split bonds that should be equal, by as much as 6% for a soft centre in a narrow gap, and so a splitting of that size doesn't show a real distortion. A guest's move off its site may be false too. Orbitals are Kohn–Sham ones at the supercell's one k-point, which misses the band edges, and count from that functional's own valence-band top with no correction for the cell's charge, so they aren't transition levels. The nearest atoms needn't all be bonded.", "host_band_edges_on_r²SCAN+rVV10's_structure_with_the_mean_potentials_aligned": {"r²SCAN+rVV10": {"valence_band_top_eV": 0.0, "conduction_band_bottom_eV": 0.03}, "HSE06": {"valence_band_top_eV": -0.16, "conduction_band_bottom_eV": 0.11}}, "host_static_permittivity_in_r²SCAN_principal_values": [12.6, 22.2, 22.2], "r²SCAN+rVV10": {"moments_and_shares": "within VASP's atomic spheres", "nearest_atoms_of_the_replaced_atom_Å": {"O": [2.22, 2.22, 2.22, 2.22]}, "by_charge": {"-1": {"nearest_atoms_Å": {"O": [2.49, 2.5, 2.5, 2.52]}, "guest_off_its_site_Å": 0.35, "largest_move_of_a_host_atom_Å": 0.11, "the_cell's_moment_μB": 0, "highest_filled_orbital": {"eV": -0.3, "percent_on_the_guest": 2}, "lowest_empty_orbital": {"eV": 0.78, "percent_on_the_guest": 17}}}}, "HSE06": {"moments_and_shares": "Hirshfeld's and Voronoi's, in our DFT code", "nearest_atoms_of_the_replaced_atom_Å": {"O": [2.21, 2.21, 2.21, 2.21]}, "by_charge": {"-1": {"nearest_atoms_Å": {"O": [2.51, 2.52, 2.53, 2.54]}, "guest_off_its_site_Å": 0.35, "largest_move_of_a_host_atom_Å": 0.14, "the_cell's_moment_μB": 0, "highest_filled_orbital": {"eV": -0.34, "percent_on_the_guest": 3}, "lowest_empty_orbital": {"eV": 1.17, "percent_on_the_guest": 18}}}}, "DD-RSH-CAM": {"moments_and_shares": "Hirshfeld's and Voronoi's, in our DFT code", "nearest_atoms_of_the_replaced_atom_Å": {"O": [2.2, 2.2, 2.2, 2.2]}, "by_charge": {"-1": {"nearest_atoms_Å": {"O": [2.52, 2.53, 2.54, 2.55]}, "guest_off_its_site_Å": 0.34, "largest_move_of_a_host_atom_Å": 0.16, "the_cell's_moment_μB": 0, "highest_filled_orbital": {"eV": -0.32, "percent_on_the_guest": 3}, "lowest_empty_orbital": {"eV": 1.41, "percent_on_the_guest": 18}}}}}, "structure": {"host": {"relaxed_in": "r²SCAN+rVV10", "relaxed_by": "our DFT code", "origin_choice": 2, "cell": {"a": 3.795, "c": 4.767}, "sites": [["Sn", "2c", 0.25, 0.25, 0.2403], ["O", "2a", 0.75, 0.25, 0]], "starting_structure": "a measured one from the Crystallography Open Database"}, "defect_in_r²SCAN+rVV10": {"supercell_vectors_Å": [[7.589, -3.795, 4.767], [3.795, 7.589, -4.767], [-3.795, 7.589, 4.767]], "the_16_nearest_atoms_from_the_guest_by_charge_Å": {"-1": [["O", 1.97, -0.02, -1.52], ["O", 0.0, 1.99, -1.52], ["O", -2.02, -0.01, -1.48], ["O", -0.03, -2.02, -1.51], ["Sn", 1.8, 1.81, 2.11], ["Sn", 1.85, -1.84, 2.13], ["Sn", -1.87, -1.86, 2.12], ["Sn", -1.9, 1.85, 2.12], ["Sn", 1.83, 1.83, -2.61], ["Sn", 1.81, -1.86, -2.61], ["Sn", -1.86, 1.83, -2.6], ["Sn", -1.89, -1.86, -2.57], ["Sn", 3.75, -0.02, -0.35], ["Sn", 0.0, 3.78, -0.38], ["O", -0.04, 1.86, 3.32], ["O", -0.02, -1.88, 3.32]]}}}, "notes": {"on all the methods": ["Charges from +1 to −3 were calculated, in a supercell of 48 atoms whose images lie 9.7 Å apart. There, at one mean-value k-point, away from Γ, VASP relaxed 19 defect structures with PBEsol, and then, with r²SCAN+rVV10, the best at each charge that the defect held. A relaxation stops, often at its first step in the second functional, once it is predicted to gain under 4 meV more in the first or 8 meV in the second (16 after its first step), and that gain is counted. One that runs out of steps may have up to 50 meV left. The size correction (after Kumagai and Oba) uses a static permittivity of 13 to 22 by axis. That permittivity may not be converged. Of the structures in PBEsol, 4 began from random distortions, at a charge of −1. Where PBEsol left other forms near the best there, the lowest few were relaxed in r²SCAN+rVV10 too. Last, one in PBEsol began from the best structure of a nearby charge. That stage found no clearly lower state that is counted. Since the first supercell's size can decide between close structures, one more of them, at a charge of −1, was relaxed in r²SCAN+rVV10 in a larger one too. No clearly lower state came of that.", "Only the nearest neighbours are listed, so longer bonds may be left out.", "Every value leaves out spin–orbit coupling.", "The host was relaxed with its symmetry kept. On a coarser k-mesh that both codes took, VASP's gap with the supercell's PAW files differs from our DFT code's in HSE06 by +0.017 eV (+6.2%), and in DD-RSH-CAM by +0.030 eV (+8.4%).", "DD-RSH-CAM's share of exact exchange comes from the electronic permittivity in r²SCAN, and wasn't made self-consistent. Fitted to the screening in the random-phase approximation on r²SCAN's bands, its inverse range is 1.30 Å⁻¹.", "The search can still miss a lower structure. In 91 settled defects of a random sample, twelve further random starting structures at each charge that they held lowered the least energy at some Fermi level by over 0.1 eV in 11, in r²SCAN's first supercell. The median of those falls was 0.4 eV (17% of the gap), and the largest 1.9 eV. Counting unstable charges too, 27 of 424 states fell by over 0.1 eV. This record's values include no such further random structures.", "To scale any error here, 0.1 eV is 37% of this crystal's gap in HSE06. The tests and other runs of ours that the methods' notes cite mostly used earlier builds of the programs."], "on r²SCAN+rVV10": ["Aligned by the mean electrostatic potential, HSE06's valence-band top lies 0.16 eV below r²SCAN+rVV10's, and its conduction-band bottom 0.08 eV above r²SCAN+rVV10's, whose gap is 0.03 eV with the supercell's settings. Since its bands meet or nearly do, r²SCAN+rVV10's edges needn't be the same states as HSE06's, so whatever rests on them is rough. Unless it is said below, a deep level stays put while those edges move, so its depth changes by that edge's shift.", "With r²SCAN+rVV10, VASP also relaxed the states that are stable or nearly so in a larger supercell, of 100 atoms whose images lie 12.3 Å apart, and corrected them likewise. That changed their energies by +0.08 eV at −1. In that cell they and the perfect crystal were last relaxed with four k-points in place of one, which by itself changed their energies by up to 0.03 eV. The results include those changes, while the structures are the first cell's. Any other charge takes the change of the nearest one that was repeated. Counting from the valence-band top, the first cell alone gave (0/−1) shallow, about 0.11 eV from the valence-band top by a hydrogen-like model.", "The level (0/−1) is shallow: no deeper state of its hole was found by a search that began in PBEsol, and a hydrogen-like model with a calculated band mass of 2.6 free-electron masses binds it by roughly 0.11 eV.", "At a charge of −1, it has 4 O at 2.49 to 2.52 Å, where Sn had 4 O at 2.22 Å, and lies 0.3 Å off the site.", "These energies put the crystal 40 meV per atom above its competing phases of other formulas, so it is taken as level with them, which narrows the chemical potentials' range or fixes them.", "Where Ag has a partly filled d or f shell, its levels are less sure, since r²SCAN misplaces such a shell.", "With the Fermi level at the valence-band top, the formation energy is 6.06 eV at a charge of +1 and 3.67 eV at −3. By these runs those charges are never stable, and in a larger cell the defect may not keep them.", "O₂ is taken as no richer than at 1000 K and 1 bar, and all else is at 0 K.", "The supercell's shape and volume were held, and the strain around this Ag reaches its images, so the formation energies may be too high or too low.", "At a charge of −2, where it isn't stable, the last carriers may be the band's own, which only so small a cell holds near the defect.", "The chemical potentials rest on energies at 0 K in r²SCAN+rVV10, by our DFT code, of the elements, the host and any competing phases, each relaxed within its symmetry and searched for lower magnetic states in small cells. Those phases were picked from lists of known and predicted crystals by earlier calculations and learned potentials' estimates, so one may have been missed. Unmeasured cells that seem to be only the host with a little of the guest weren't counted."], "on HSE06": ["Our DFT code then relaxed the perfect cell and five of the defect's structures in HSE06, on the same lattice but without dispersion forces. The perfect cell's atoms moved by up to 0.02 Å, which gained 0.05 eV, and the defect's structures were given the same moves beforehand. The valence-band top and the gap of 0.33 eV are HSE06's by our DFT code for the crystal's own cell, whose atoms were relaxed likewise, but on a k-mesh and with its symmetry kept. That widened the gap by 0.06 eV.", "At each structure's end our DFT code searched for a lower electronic state, with the net spin free. The atoms were held in that search, so it can miss a state that is lower only once they have moved. For the states that count it found none more than 0.03 eV lower.", "With r²SCAN+rVV10, VASP also relaxed the states that are stable or nearly so in a larger supercell, of 100 atoms whose images lie 12.3 Å apart, and corrected them likewise. That changed their energies by +0.08 eV at −1. In that cell they and the perfect crystal were last relaxed with four k-points in place of one, which by itself changed their energies by up to 0.03 eV. HSE06 wasn't run in that cell, and its energies at those charges are given the same changes. Any other charge takes the change of the nearest one that was repeated.", "As the Fermi level rises through the gap, the defect's charge goes from 0 to −1. (0/−1) is shallow: no deeper state of its hole was found, and a hydrogen-like model with a calculated band mass of 2.6 free-electron masses binds it by roughly 0.11 eV. No positive state was found to be stable in the gap.", "Counting from the valence-band top, the study from r²SCAN+rVV10's energies, in HSE06's gap of 0.27 eV on r²SCAN's structure, has (0/−1) shallow, about 0.11 eV from the valence-band top by a hydrogen-like model.", "At a charge of −1, it has 4 O at 2.51 to 2.54 Å, where Sn had 4 O at 2.21 Å, and lies 0.3 Å off the site.", "In HSE06 some of the charge is in a band at a charge of 0, so that state is left out.", "The defect's own relaxation in HSE06 gained 0.49 eV at +1, 0.02 eV at −1, 0.02 eV at −2 and 0.02 eV at −3.", "Where Ag has a partly filled d or f shell, its levels are less sure, since its starting structures and spins come from semilocal functionals, and a hybrid too can misplace such a shell.", "These further numbers aren't settled. A state at a charge of 0 isn't counted, since some of the charge is in a band. If it is counted, then by HSE06's own states, at +1, 0, −1, −2 and −3, (0/−1) lies 0.10 eV inside the valence band. The energy of so spread a hole depends on the cell. At its one k-point, the perfect crystal's highest filled level lies 0.27 eV below the valence-band top, and the hole gains up to 0.16 eV by exchange with itself.", "A shallow level's depth isn't the hybrid's own, since the model takes the mass and permittivity that the study in r²SCAN used."], "on DD-RSH-CAM": ["Our DFT code then relaxed the perfect cell and five of the defect's structures in DD-RSH-CAM, on the same lattice but without dispersion forces. The perfect cell's atoms moved by up to 0.03 Å, which gained 0.26 eV, and the defect's structures were given the same moves beforehand. The valence-band top and the gap of 0.56 eV are DD-RSH-CAM's by our DFT code for the crystal's own cell, whose atoms were relaxed likewise, but on a k-mesh and with its symmetry kept. That widened the gap by 0.20 eV. DD-RSH-CAM's share of exact exchange falls from 100% at short range to 13% at long range, which is the inverse of the crystal's electronic permittivity, and is half way between at 0.4 Å.", "At each structure's end our DFT code searched for a lower electronic state, with the net spin free. The atoms were held in that search, so it can miss a state that is lower only once they have moved. For the states that count it found none more than 0.03 eV lower.", "With r²SCAN+rVV10, VASP also relaxed the states that are stable or nearly so in a larger supercell, of 100 atoms whose images lie 12.3 Å apart, and corrected them likewise. That changed their energies by +0.08 eV at −1. In that cell they and the perfect crystal were last relaxed with four k-points in place of one, which by itself changed their energies by up to 0.03 eV. DD-RSH-CAM wasn't run in that cell, and its energies at those charges are given the same changes. Any other charge takes the change of the nearest one that was repeated.", "As the Fermi level rises through the gap, the defect's charge goes from 0 to −1. (0/−1) is shallow: no deeper state of its hole was found, and a hydrogen-like model with a calculated band mass of 2.6 free-electron masses binds it by roughly 0.11 eV. No positive state was found to be stable in the gap.", "Counting from the valence-band top, the study from r²SCAN+rVV10's energies, in HSE06's gap of 0.3 eV, has (0/−1) shallow, about 0.11 eV from the valence-band top by a hydrogen-like model.", "At a charge of −1, it has 4 O at 2.52 to 2.55 Å, where Sn had 4 O at 2.20 Å, and lies 0.3 Å off the site.", "In DD-RSH-CAM some of the charge is in a band at a charge of 0, so that state is left out.", "The defect's own relaxation in DD-RSH-CAM gained 0.65 eV at +1, 0.04 eV at −1, 0.06 eV at −2 and 0.04 eV at −3.", "Where Ag has a partly filled d or f shell, its levels are less sure, since its starting structures and spins come from semilocal functionals, and a hybrid too can misplace such a shell.", "These further numbers aren't settled. A state at a charge of 0 isn't counted, since some of the charge is in a band. If it is counted, then by DD-RSH-CAM's own states, at +1, 0, −1, −2 and −3, (0/−1) lies 0.05 eV above the valence-band top. The energy of so spread a hole depends on the cell. At its one k-point, the perfect crystal's highest filled level lies 0.26 eV below the valence-band top, and the hole gains up to 0.26 eV by exchange with itself.", "A shallow level's depth isn't the hybrid's own, since the model takes the mass and permittivity that the study in r²SCAN used. In our tests on oxides of Zn, Cd or main-group metals, DD-RSH-CAM's gap was usually wider than the measured one, in nine of them by 0.7 eV on average. So this gap may be too wide, and levels may lie nearer one edge or both than is given."]}, "run_times": ["HSE06 single point, with a search for lower states, in our DFT code (48 atoms): 163 s on 8 vCPUs (AMD EPYC).", "HSE06 relaxation, with a search for lower states, in our DFT code, 7 runs (48 atoms): 127 to 842 s each on 8 vCPUs (AMD EPYC, Intel Xeon).", "HSE06 band edges of the host in our DFT code (4 atoms): 5 s on 16 vCPUs (AMD EPYC).", "HSE06 relaxation of the host's own cell in our DFT code (4 atoms): 30 s on 8 vCPUs (Intel Xeon).", "HSE06 band edges of the host in our DFT code (4 atoms): 15 s on 8 vCPUs (AMD EPYC).", "DD-RSH-CAM single point, with a search for lower states, in our DFT code (48 atoms): 249 s on 8 vCPUs (AMD EPYC).", "DD-RSH-CAM relaxation, with a search for lower states, in our DFT code, 7 runs (48 atoms): 233 to 1,020 s each on 8 vCPUs (AMD EPYC, Intel Xeon).", "DD-RSH-CAM band edges of the host in our DFT code (4 atoms): 12 s on 16 vCPUs (AMD EPYC).", "DD-RSH-CAM relaxation of the host's own cell in our DFT code (4 atoms): 20 s on 8 vCPUs (AMD EPYC).", "DD-RSH-CAM band edges of the host in our DFT code (4 atoms): 45 s on 8 vCPUs (Intel Xeon).", "HSE06 single point of a reference in our DFT code, 2 runs (1 to 2 atoms): 16 to 22 s each on 8 vCPUs (AMD EPYC).", "r²SCAN+rVV10 single point, with a search for lower states, in our DFT code, 2 runs (48 atoms): 29 to 30 s each on 8 vCPUs (AMD EPYC).", "r²SCAN+rVV10 single point of a reference in our DFT code, 2 runs (1 to 2 atoms): 4 to 19 s each on 8 vCPUs (AMD EPYC, Intel Xeon)."]}